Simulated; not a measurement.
{"formula": "YIr2Al4", "space_group": "Pnma", "property": "relaxed structure and formation energy", "method": {"name": "r²SCAN", "program": "dft", "known_error": "On alloys and other crystals with few anions or none in our tests, it missed measured formation enthalpies by 0.05 eV per atom and volumes by 1.5% on average. Its competing phases and elements may have used any of our builds. Put on one zero, their energies agreed within 0.13 meV per atom in nine of ten, but about one magnetic run in fifty ended in another state."}, "notes": ["A learned potential took the relaxation's first steps, and DFT finished it. No distortion of lower symmetry was looked for, except any that an order of spins or orbitals brings, so the crystal may be unstable against one.", "The values with spin–orbit coupling rest on a further run, with no atom moved. All the others leave it out.", "The hull is built from a list of measured and predicted phases of these elements, in the same method. Most of those were relaxed by a learned potential and then loosely by DFT, which in a few left the potential's cell as it was.", "In our tests the cohesive energies of 22 transition metals missed by 0.4 eV per atom on average, and a compound carries its elements' errors in proportion.", "The states at the Fermi level are averaged over about 0.1 eV.", "A label such as Ir1 counts that element's sites, in the structure's order.", "The formation energy is relative to hcp Y (ferromagnetic in r²SCAN, unlike the real metal; the moments lower that metal by about 40 meV per Y atom), fcc Ir and fcc Al.", "Our list of phases has no other structure of this formula, so none was compared."], "structure": {"cell": {"a": 17.116, "b": 4.254, "c": 6.573}, "sites": [["Y", "4c", 0.1407, 0.25, 0.0251], ["Ir", "4c", 0.2141, 0.25, 0.5421], ["Ir", "4c", 0.4627, 0.25, 0.7443], ["Al", "4c", 0.0691, 0.25, 0.4927], ["Al", "4c", 0.3022, 0.25, 0.24], ["Al", "4c", 0.3146, 0.25, 0.8367], ["Al", "4c", 0.4679, 0.25, 0.3529]], "relaxed_in": "r²SCAN", "before_relaxation": {"source": "a calculated one from the Alexandria database", "space_group": "Pnma", "cell": {"a": 17.196, "b": 4.266, "c": 6.611}, "sites": [["Y", "4c", 0.1402, 0.25, 0.0166], ["Ir", "4c", 0.2152, 0.25, 0.5298], ["Ir", "4c", 0.4616, 0.25, 0.7445], ["Al", "4c", 0.0695, 0.25, 0.4932], ["Al", "4c", 0.3057, 0.25, 0.2295], ["Al", "4c", 0.3131, 0.25, 0.8249], ["Al", "4c", 0.4673, 0.25, 0.3489]]}}, "values": {"formation_energy_eV_per_atom": -0.862, "energy_above_hull_meV_per_atom": 108, "cohesive_energy_eV_per_atom": 5.54, "band_gap_eV": 0.0, "states_at_fermi_level_per_eV_per_atom": 0.5, "unenhanced_sommerfeld_coefficient_mJ_per_K2_per_mol_of_atoms": 1.18, "density_g_per_cm3": 8.07, "volume_Å3_per_atom": 17.09, "magnetic_order": "none", "formation_energy_with_spin_orbit_eV_per_atom": -0.854, "band_gap_with_spin_orbit_eV": 0.0, "states_at_fermi_level_with_spin_orbit_per_eV_per_atom": 0.5, "dimensions_of_bonding": 3, "is_polar": false, "nearest_neighbours_Å": {"Ir–Al": 2.49, "Y–Al": 3.0}, "neighbours": {"Y": "10 Al at 3.00 to 3.31 Å and 5 Ir (2 at 3.12, 2 at 3.27 and 1 at 3.41 Å)", "Ir1": "7 Al at 2.49 to 2.59 Å and 3 Y (2 at 3.27 and 1 at 3.41 Å)", "Ir2": "7 Al at 2.51 to 2.74 Å and 2 Y at 3.12 Å", "Al1": "4 Ir (1 at 2.50, 1 at 2.51 and 2 at 2.74 Å), 7 Al at 2.86 to 3.25 Å and 1 Y at 3.31 Å", "Al2": "3 Ir (1 at 2.49 and 2 at 2.51 Å), 4 Al (1 at 2.66, 1 at 2.93 and 2 at 2.99 Å) and 3 Y (2 at 3.00 and 1 at 3.10 Å)", "Al3": "4 Ir (2 at 2.57, 1 at 2.59 and 1 at 2.61 Å), 5 Al (1 at 2.66, 2 at 2.99 and 2 at 3.09 Å) and 3 Y (2 at 3.05 and 1 at 3.22 Å)", "Al4": "3 Ir (2 at 2.52 and 1 at 2.57 Å), 6 Al at 2.86 to 3.25 Å and 3 Y (2 at 3.04 and 1 at 3.07 Å)"}, "lowest_mixture_of_other_formulas": [{"formula": "Y2Ir3Al9", "space_group": "Cmcm", "share_of_atoms": 0.667, "formation_energy_eV_per_atom": -0.941, "structure_is_from": "the Materials Project"}, {"formula": "IrAl", "space_group": "Pm-3m", "share_of_atoms": 0.191, "formation_energy_eV_per_atom": -1.037, "structure_is_from": "the Materials Project"}, {"formula": "YIrAl", "space_group": "Pnma", "share_of_atoms": 0.143, "formation_energy_eV_per_atom": -1.014, "structure_is_by_analogy": true}], "energy_above_that_mixture_meV_per_atom": 108}, "notes_on_the_results": {"notes": ["No lower state came from starting with parallel or opposed spins."]}, "run_times": {"relaxation_and_ground_state": ["The learned potential PET-MAD, first guess at the structure, which DFT may not use (28 atoms): 9 s on 4 vCPUs (AMD EPYC).", "r²SCAN single point (28 atoms, 24 k-points, spin-polarised): 41 s on 4 vCPUs (Intel Xeon).", "r²SCAN single point, 13 runs: from 14 s (28 atoms, 70 k-points, spin-polarised, light settings) to 46 s (56 atoms, 40 k-points, spin-polarised, light settings) on 16 vCPUs, summing to 5.4 min.", "r²SCAN relaxation, 2 runs (28 atoms): 33 s (100 k-points, 6 steps) and 89 s (192 k-points, 5 steps) on 16 vCPUs (Intel Xeon).", "r²SCAN single point with band energies (28 atoms, 100 k-points, bands at 120 k-points): 57 s on 16 vCPUs (Intel Xeon).", "r²SCAN single point with density of states (28 atoms, 64 k-points, 512-point k-mesh for the density of states): 18 s on 16 vCPUs (Intel Xeon).", "r²SCAN+SOC single point with density of states (28 atoms, 64 k-points, 512-point k-mesh for the density of states): 2.1 min on 16 vCPUs (Intel Xeon).", "Together these used 2.9 vCPU-hours."]}}